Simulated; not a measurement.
{"formula": "MgAlF5·2H2O", "space_group": "Imma", "property": "band gap under pressure", "method": {"name": "r²SCAN, from cells of slightly less and more volume with the shape and atoms relaxed, at 0 K", "program": "dft", "known_error": "In our tests of r²SCAN on nine mostly stiff crystals without moments, the gap's dE/d ln V was on average 1.0 eV from the measured one and its dE/dP 7 meV per GPa, though a soft crystal's error per GPa can be many times that."}, "notes": ["The remaining notes are on the crystal's structure and ground state.", "The gap in r²SCAN is typically 20 to 30% too narrow, by our tests."], "values": {"gap_slope_with_pressure_meV_per_GPa": 36.4, "gap_slope_with_log_volume_eV": -2.53, "least_direct_gap_slope_with_log_volume_eV": -2.76, "hydrostatic_bulk_modulus_GPa": 69.4}, "structure": {"cell": {"a": 7.101, "b": 10.251, "c": 6.545}, "sites": [["Mg", "4a", 0, 0, 0], ["Al", "4c", 0.25, 0.25, 0.25], ["O", "8h", 0, 0.0722, 0.7062], ["H", "16j", 0.1081, 0.0927, 0.6216], ["F", "4e", 0, 0.25, 0.324], ["F", "16j", 0.2044, 0.1259, 0.0625]], "relaxed_in": "r²SCAN", "starting_structure": "a measured one from the Crystallography Open Database"}, "ground_state": {"method": "r²SCAN", "program": "dft", "energy_above_hull_meV_per_atom": 0, "band_gap_eV": 6.89, "magnetic_order": "none"}, "notes_on_the_results": {"notes": ["With 2% less and more volume (steps of 0.02 in ln V), and the shape and atoms relaxed, the pressure changes by +1.46 and −1.32 GPa, which is a bulk modulus of 69.4 GPa. Each 1% of volume changes a by 0.19%, b by 0.28% and c by 0.53%.", "The r²SCAN gap changes by +51 meV when squeezed and by −50 meV when stretched, so dE/d ln V is −2.53 eV and dE/dP is 36.4 meV per GPa.", "The least direct gap changes by +56 meV when squeezed and by −55 meV when stretched, so its dE/d ln V is −2.76 eV and its dE/dP is 39.8 meV per GPa."]}, "run_times": {"this_property": ["r²SCAN relaxation in a fixed cell, 6 runs (26 atoms, 192 k-points): from 10 s (3 steps) to 21 s (6 steps) on 16 vCPUs (AMD EPYC), summing to 87 s.", "r²SCAN single point with band energies, 3 runs (26 atoms, 48 k-points, bands at 37 k-points): 6 to 7 s each on 16 vCPUs (AMD EPYC), summing to 20 s.", "Together these used 29 vCPU-minutes."]}}